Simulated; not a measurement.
{"series": "A molecule breaks one of a surface atom's bonds (the etchant: HF; the proton's relay: none; the surface: Si₀.₅Ge₀.₅(100)-(2×1), with one H on each dimer atom; the site: 1; the atom's end groups at first: F; the kind of bond: one to the solid; the earlier steps' gas: HF)", "what_changes": "the number of earlier steps on that atom, and where an atom has unlike bonds the one that breaks", "about": "These values are gathered from the members' own records, and the series may have further members that aren't given here. A pair of members is compared in the methods that have both. The methods disagree on it if two put it in opposite orders, each by more than any stated margin, and it's otherwise too close to tell if one is within that margin. Signs are counted likewise. A percentage is null where the mean size is within the margin. Agreement between methods doesn't show that they're right.", "quantities": [{"quantity": "the barrier from the lowest earlier minimum on the surface to the saddle, in eV", "methods_and_checks": [{"for": ["0, (*Ge)₂(*SiH)GeF, bond to *Ge (a back bond)", "0, (*Ge)₂(*SiH)GeF, bond to *SiH (a dimer bond)"], "about": "Plane-wave PAW DFT on slabs in the DFT code, with no zero-point terms. A learned potential proposed the structures, r²SCAN+rVV10 converged them, and any other method is a single point on those. Where 17 saddles from the same search were set against experiments, mostly for small molecules on silicon and metals, r²SCAN+rVV10's energy from the gas was off by 0.38 eV on average (70% of their mean size), and too low in 16. Against seven measured activation energies of eliminations from silanes, halodisilanes and germanes in the gas, r²SCAN+rVV10 with zero-point terms was off by 0.18 eV on average (8%), and missed our mark on the changes between like reactions (0.28 eV off, or about 100% of their mean size). On those molecules ωB97M-V (7%) and CCSD(T) (5%) met our marks. The highest step of one atom's removal didn't predict the measured activation energies of eight whole etches of Si and SiO₂, and missed our mark. Three of those, all by halogens or their atoms, had a stage for which no path to a stable product was found, and the other five were off by 0.8 eV on average (about 80%). RPBE has no dispersion term, so can put a state that dispersion binds, as it does a large adsorbed molecule, far too high. The methods' agreement is therefore also counted without it."}, {"for": ["1, (*Ge)₂GeF₂, bond to *Ge (a back bond)", "2, (*Ge)GeF₃, bond to *Ge (a back bond)"], "about": "Plane-wave PAW DFT on slabs in the DFT code, with no zero-point terms. A learned potential proposed the structures, r²SCAN+rVV10 converged them, and any other method is a single point on those. Where 17 saddles from the same search were set against experiments, mostly for small molecules on silicon and metals, r²SCAN+rVV10's energy from the gas was off by 0.38 eV on average (70% of their mean size), and too low in 16. Against seven measured activation energies of eliminations from silanes, halodisilanes and germanes in the gas, r²SCAN+rVV10 with zero-point terms was off by 0.18 eV on average (8%), and missed our mark on the changes between like reactions (0.28 eV off, or about 100% of their mean size). On those molecules ωB97M-V (7%) and CCSD(T) (5%) met our marks. The highest step of one atom's removal didn't predict the measured activation energies of eight whole etches of Si and SiO₂, and missed our mark. Three of those, all by halogens or their atoms, had a stage for which no path to a stable product was found, and the other five were off by 0.8 eV on average (about 80%). RPBE has no dispersion term, so can put a state that dispersion binds, as it does a large adsorbed molecule, far too high. The methods' agreement is therefore also counted without it. A value “on a cluster” is a hybrid's on the slab, corrected to the named method on a cluster that is cut from it, and so isn't independent of that hybrid's."}], "members": [{"member": "0, (*Ge)₂(*SiH)GeF, bond to *Ge (a back bond)", "note": "Its own record lists a doubt.", "r²SCAN+rVV10": 1.7, "HSE06-D3(BJ)": 1.87, "rev-vdW-DF2": 1.62, "RPBE": 1.68, "ωB97M-V": 1.93}, {"member": "0, (*Ge)₂(*SiH)GeF, bond to *SiH (a dimer bond)", "note": "Its own record lists a doubt.", "r²SCAN+rVV10": 1.6, "HSE06-D3(BJ)": 1.66, "rev-vdW-DF2": 1.49, "RPBE": 1.53, "ωB97M-V": 1.8}, {"member": "1, (*Ge)₂GeF₂, bond to *Ge (a back bond)", "note": "Its own record lists a doubt.", "r²SCAN+rVV10": 1.84, "CCSD(T) on a cluster": 2.26, "HSE06-D3(BJ)": 2.02, "rev-vdW-DF2": 1.78, "RPBE": 1.8, "ωB97M-V": 2.13}, {"member": "2, (*Ge)GeF₃, bond to *Ge (a back bond)", "note": "Its own record lists a doubt. Earlier steps left its group in a pit, and the value includes the relief of any strain there.", "r²SCAN+rVV10": 2.07, "CCSD(T) on a cluster": 2.5, "HSE06-D3(BJ)": 2.28, "rev-vdW-DF2": 2.08, "RPBE": 2.24, "ωB97M-V": 2.42}], "agreement": {"margin": 0.03, "all methods but RPBE and CCSD(T) on a cluster": {"on_each_member's_sign": {"agree": 4, "disagree": 0}, "on_each_pair's_order": {"agree": 6, "disagree": 0}}, "all methods": {"on_each_member's_sign": {"agree": 4, "disagree": 0}, "on_each_pair's_order": {"agree": 6, "disagree": 0}}, "HSE06-D3(BJ) against r²SCAN+rVV10": {"on_each_member's_sign": {"agree": 4, "disagree": 0}, "on_each_pair's_order": {"agree": 6, "disagree": 0}, "mean_difference": 0.155, "mean_absolute_difference_as_percent_of_the_mean_size": 8.6, "mean_absolute_difference_in_changes_between_members_as_percent_of_their_mean_size": 29.7}, "rev-vdW-DF2 against r²SCAN+rVV10": {"on_each_member's_sign": {"agree": 4, "disagree": 0}, "on_each_pair's_order": {"agree": 6, "disagree": 0}, "mean_difference": -0.06, "mean_absolute_difference_as_percent_of_the_mean_size": 3.6, "mean_absolute_difference_in_changes_between_members_as_percent_of_their_mean_size": 24.5}, "ωB97M-V against r²SCAN+rVV10": {"on_each_member's_sign": {"agree": 4, "disagree": 0}, "on_each_pair's_order": {"agree": 6, "disagree": 0}, "mean_difference": 0.267, "mean_absolute_difference_as_percent_of_the_mean_size": 14.8, "mean_absolute_difference_in_changes_between_members_as_percent_of_their_mean_size": 32.9}, "RPBE against r²SCAN+rVV10": {"on_each_member's_sign": {"agree": 4, "disagree": 0}, "on_each_pair's_order": {"agree": 6, "disagree": 0}, "mean_difference": 0.01, "mean_absolute_difference_as_percent_of_the_mean_size": 4.2, "mean_absolute_difference_in_changes_between_members_as_percent_of_their_mean_size": 47.7}, "CCSD(T) on a cluster against r²SCAN+rVV10": {"on_each_member's_sign": {"agree": 2, "disagree": 0}, "on_each_pair's_order": {"agree": 1, "disagree": 0}, "mean_difference": 0.425, "mean_absolute_difference_as_percent_of_the_mean_size": 21.7, "mean_absolute_difference_in_changes_between_members_as_percent_of_their_mean_size": 4.3}}}, {"quantity": "the largest rise on the whole way from the reactants to the products, any desorption included, in eV", "methods_and_checks": [{"for": ["0, (*Ge)₂(*SiH)GeF, bond to *Ge (a back bond)", "0, (*Ge)₂(*SiH)GeF, bond to *SiH (a dimer bond)"], "about": "Plane-wave PAW DFT on slabs in the DFT code, with no zero-point terms. A learned potential proposed the structures, r²SCAN+rVV10 converged them, and any other method is a single point on those. Where 17 saddles from the same search were set against experiments, mostly for small molecules on silicon and metals, r²SCAN+rVV10's energy from the gas was off by 0.38 eV on average (70% of their mean size), and too low in 16. Against seven measured activation energies of eliminations from silanes, halodisilanes and germanes in the gas, r²SCAN+rVV10 with zero-point terms was off by 0.18 eV on average (8%), and missed our mark on the changes between like reactions (0.28 eV off, or about 100% of their mean size). On those molecules ωB97M-V (7%) and CCSD(T) (5%) met our marks. The highest step of one atom's removal didn't predict the measured activation energies of eight whole etches of Si and SiO₂, and missed our mark. Three of those, all by halogens or their atoms, had a stage for which no path to a stable product was found, and the other five were off by 0.8 eV on average (about 80%). RPBE has no dispersion term, so can put a state that dispersion binds, as it does a large adsorbed molecule, far too high. The methods' agreement is therefore also counted without it."}, {"for": ["1, (*Ge)₂GeF₂, bond to *Ge (a back bond)", "2, (*Ge)GeF₃, bond to *Ge (a back bond)"], "about": "Plane-wave PAW DFT on slabs in the DFT code, with no zero-point terms. A learned potential proposed the structures, r²SCAN+rVV10 converged them, and any other method is a single point on those. Where 17 saddles from the same search were set against experiments, mostly for small molecules on silicon and metals, r²SCAN+rVV10's energy from the gas was off by 0.38 eV on average (70% of their mean size), and too low in 16. Against seven measured activation energies of eliminations from silanes, halodisilanes and germanes in the gas, r²SCAN+rVV10 with zero-point terms was off by 0.18 eV on average (8%), and missed our mark on the changes between like reactions (0.28 eV off, or about 100% of their mean size). On those molecules ωB97M-V (7%) and CCSD(T) (5%) met our marks. The highest step of one atom's removal didn't predict the measured activation energies of eight whole etches of Si and SiO₂, and missed our mark. Three of those, all by halogens or their atoms, had a stage for which no path to a stable product was found, and the other five were off by 0.8 eV on average (about 80%). RPBE has no dispersion term, so can put a state that dispersion binds, as it does a large adsorbed molecule, far too high. The methods' agreement is therefore also counted without it. A value “on a cluster” is a hybrid's on the slab, corrected to the named method on a cluster that is cut from it, and so isn't independent of that hybrid's."}], "members": [{"member": "0, (*Ge)₂(*SiH)GeF, bond to *Ge (a back bond)", "note": "Its own record lists a doubt.", "r²SCAN+rVV10": 1.7, "HSE06-D3(BJ)": 1.87, "rev-vdW-DF2": 1.62, "RPBE": 1.68, "ωB97M-V": 1.93}, {"member": "0, (*Ge)₂(*SiH)GeF, bond to *SiH (a dimer bond)", "note": "Its own record lists a doubt.", "r²SCAN+rVV10": 1.6, "HSE06-D3(BJ)": 1.66, "rev-vdW-DF2": 1.49, "RPBE": 1.53, "ωB97M-V": 1.8}, {"member": "1, (*Ge)₂GeF₂, bond to *Ge (a back bond)", "note": "Its own record lists a doubt.", "r²SCAN+rVV10": 1.84, "CCSD(T) on a cluster": 2.26, "HSE06-D3(BJ)": 2.02, "rev-vdW-DF2": 1.78, "RPBE": 1.8, "ωB97M-V": 2.13}, {"member": "2, (*Ge)GeF₃, bond to *Ge (a back bond)", "note": "Its own record lists a doubt. Earlier steps left its group in a pit, and the value includes the relief of any strain there.", "r²SCAN+rVV10": 2.07, "CCSD(T) on a cluster": 2.5, "HSE06-D3(BJ)": 2.28, "rev-vdW-DF2": 2.08, "RPBE": 2.24, "ωB97M-V": 2.42}], "agreement": {"margin": 0.03, "all methods but RPBE and CCSD(T) on a cluster": {"on_each_member's_sign": {"agree": 4, "disagree": 0}, "on_each_pair's_order": {"agree": 6, "disagree": 0}}, "all methods": {"on_each_member's_sign": {"agree": 4, "disagree": 0}, "on_each_pair's_order": {"agree": 6, "disagree": 0}}, "HSE06-D3(BJ) against r²SCAN+rVV10": {"on_each_member's_sign": {"agree": 4, "disagree": 0}, "on_each_pair's_order": {"agree": 6, "disagree": 0}, "mean_difference": 0.155, "mean_absolute_difference_as_percent_of_the_mean_size": 8.6, "mean_absolute_difference_in_changes_between_members_as_percent_of_their_mean_size": 29.7}, "rev-vdW-DF2 against r²SCAN+rVV10": {"on_each_member's_sign": {"agree": 4, "disagree": 0}, "on_each_pair's_order": {"agree": 6, "disagree": 0}, "mean_difference": -0.06, "mean_absolute_difference_as_percent_of_the_mean_size": 3.6, "mean_absolute_difference_in_changes_between_members_as_percent_of_their_mean_size": 24.5}, "ωB97M-V against r²SCAN+rVV10": {"on_each_member's_sign": {"agree": 4, "disagree": 0}, "on_each_pair's_order": {"agree": 6, "disagree": 0}, "mean_difference": 0.267, "mean_absolute_difference_as_percent_of_the_mean_size": 14.8, "mean_absolute_difference_in_changes_between_members_as_percent_of_their_mean_size": 32.9}, "RPBE against r²SCAN+rVV10": {"on_each_member's_sign": {"agree": 4, "disagree": 0}, "on_each_pair's_order": {"agree": 6, "disagree": 0}, "mean_difference": 0.01, "mean_absolute_difference_as_percent_of_the_mean_size": 4.2, "mean_absolute_difference_in_changes_between_members_as_percent_of_their_mean_size": 47.7}, "CCSD(T) on a cluster against r²SCAN+rVV10": {"on_each_member's_sign": {"agree": 2, "disagree": 0}, "on_each_pair's_order": {"agree": 1, "disagree": 0}, "mean_difference": 0.425, "mean_absolute_difference_as_percent_of_the_mean_size": 21.7, "mean_absolute_difference_in_changes_between_members_as_percent_of_their_mean_size": 4.3}}}, {"quantity": "the saddle's energy from the gas, in eV", "methods_and_checks": [{"for": ["0, (*Ge)₂(*SiH)GeF, bond to *Ge (a back bond)", "0, (*Ge)₂(*SiH)GeF, bond to *SiH (a dimer bond)"], "about": "Plane-wave PAW DFT on slabs in the DFT code, with no zero-point terms. A learned potential proposed the structures, r²SCAN+rVV10 converged them, and any other method is a single point on those. Where 17 saddles from the same search were set against experiments, mostly for small molecules on silicon and metals, r²SCAN+rVV10's energy from the gas was off by 0.38 eV on average (70% of their mean size), and too low in 16. Against seven measured activation energies of eliminations from silanes, halodisilanes and germanes in the gas, r²SCAN+rVV10 with zero-point terms was off by 0.18 eV on average (8%), and missed our mark on the changes between like reactions (0.28 eV off, or about 100% of their mean size). On those molecules ωB97M-V (7%) and CCSD(T) (5%) met our marks. The highest step of one atom's removal didn't predict the measured activation energies of eight whole etches of Si and SiO₂, and missed our mark. Three of those, all by halogens or their atoms, had a stage for which no path to a stable product was found, and the other five were off by 0.8 eV on average (about 80%). RPBE has no dispersion term, so can put a state that dispersion binds, as it does a large adsorbed molecule, far too high. The methods' agreement is therefore also counted without it."}, {"for": ["1, (*Ge)₂GeF₂, bond to *Ge (a back bond)", "2, (*Ge)GeF₃, bond to *Ge (a back bond)"], "about": "Plane-wave PAW DFT on slabs in the DFT code, with no zero-point terms. A learned potential proposed the structures, r²SCAN+rVV10 converged them, and any other method is a single point on those. Where 17 saddles from the same search were set against experiments, mostly for small molecules on silicon and metals, r²SCAN+rVV10's energy from the gas was off by 0.38 eV on average (70% of their mean size), and too low in 16. Against seven measured activation energies of eliminations from silanes, halodisilanes and germanes in the gas, r²SCAN+rVV10 with zero-point terms was off by 0.18 eV on average (8%), and missed our mark on the changes between like reactions (0.28 eV off, or about 100% of their mean size). On those molecules ωB97M-V (7%) and CCSD(T) (5%) met our marks. The highest step of one atom's removal didn't predict the measured activation energies of eight whole etches of Si and SiO₂, and missed our mark. Three of those, all by halogens or their atoms, had a stage for which no path to a stable product was found, and the other five were off by 0.8 eV on average (about 80%). RPBE has no dispersion term, so can put a state that dispersion binds, as it does a large adsorbed molecule, far too high. The methods' agreement is therefore also counted without it. A value “on a cluster” is a hybrid's on the slab, corrected to the named method on a cluster that is cut from it, and so isn't independent of that hybrid's."}], "members": [{"member": "0, (*Ge)₂(*SiH)GeF, bond to *Ge (a back bond)", "note": "Its own record lists a doubt.", "r²SCAN+rVV10": 1.15, "HSE06-D3(BJ)": 1.39, "rev-vdW-DF2": 1.12, "RPBE": 1.49, "ωB97M-V": 1.39}, {"member": "0, (*Ge)₂(*SiH)GeF, bond to *SiH (a dimer bond)", "note": "Its own record lists a doubt.", "r²SCAN+rVV10": 1.05, "HSE06-D3(BJ)": 1.18, "rev-vdW-DF2": 0.99, "RPBE": 1.33, "ωB97M-V": 1.26}, {"member": "1, (*Ge)₂GeF₂, bond to *Ge (a back bond)", "note": "Its own record lists a doubt.", "r²SCAN+rVV10": 1.36, "CCSD(T) on a cluster": 1.84, "HSE06-D3(BJ)": 1.63, "rev-vdW-DF2": 1.36, "RPBE": 1.66, "ωB97M-V": 1.69}, {"member": "2, (*Ge)GeF₃, bond to *Ge (a back bond)", "note": "Its own record lists a doubt. Earlier steps left its group in a pit, and the value includes the relief of any strain there.", "r²SCAN+rVV10": 1.63, "CCSD(T) on a cluster": 2.14, "HSE06-D3(BJ)": 1.92, "rev-vdW-DF2": 1.69, "RPBE": 2.11, "ωB97M-V": 2.02}], "agreement": {"margin": 0.03, "all methods but RPBE and CCSD(T) on a cluster": {"on_each_member's_sign": {"agree": 4, "disagree": 0}, "on_each_pair's_order": {"agree": 6, "disagree": 0}}, "all methods": {"on_each_member's_sign": {"agree": 4, "disagree": 0}, "on_each_pair's_order": {"agree": 6, "disagree": 0}}, "HSE06-D3(BJ) against r²SCAN+rVV10": {"on_each_member's_sign": {"agree": 4, "disagree": 0}, "on_each_pair's_order": {"agree": 6, "disagree": 0}, "mean_difference": 0.232, "mean_absolute_difference_as_percent_of_the_mean_size": 17.9, "mean_absolute_difference_in_changes_between_members_as_percent_of_their_mean_size": 26.2}, "rev-vdW-DF2 against r²SCAN+rVV10": {"on_each_member's_sign": {"agree": 4, "disagree": 0}, "on_each_pair's_order": {"agree": 6, "disagree": 0}, "mean_difference": -0.0075, "mean_absolute_difference_as_percent_of_the_mean_size": 2.9, "mean_absolute_difference_in_changes_between_members_as_percent_of_their_mean_size": 20.0}, "ωB97M-V against r²SCAN+rVV10": {"on_each_member's_sign": {"agree": 4, "disagree": 0}, "on_each_pair's_order": {"agree": 6, "disagree": 0}, "mean_difference": 0.292, "mean_absolute_difference_as_percent_of_the_mean_size": 22.5, "mean_absolute_difference_in_changes_between_members_as_percent_of_their_mean_size": 32.3}, "RPBE against r²SCAN+rVV10": {"on_each_member's_sign": {"agree": 4, "disagree": 0}, "on_each_pair's_order": {"agree": 6, "disagree": 0}, "mean_difference": 0.35, "mean_absolute_difference_as_percent_of_the_mean_size": 27.0, "mean_absolute_difference_in_changes_between_members_as_percent_of_their_mean_size": 32.8}, "CCSD(T) on a cluster against r²SCAN+rVV10": {"on_each_member's_sign": {"agree": 2, "disagree": 0}, "on_each_pair's_order": {"agree": 1, "disagree": 0}, "mean_difference": 0.495, "mean_absolute_difference_as_percent_of_the_mean_size": 33.1, "mean_absolute_difference_in_changes_between_members_as_percent_of_their_mean_size": 11.1}}}, {"quantity": "the adsorption energy, in eV", "methods_and_checks": [{"for": ["0, (*Ge)₂(*SiH)GeF, bond to *Ge (a back bond)", "0, (*Ge)₂(*SiH)GeF, bond to *SiH (a dimer bond)"], "about": "Plane-wave PAW DFT on slabs in the DFT code, with no zero-point terms. A learned potential proposed the structures, r²SCAN+rVV10 converged them, and any other method is a single point on those. Where 17 saddles from the same search were set against experiments, mostly for small molecules on silicon and metals, r²SCAN+rVV10's energy from the gas was off by 0.38 eV on average (70% of their mean size), and too low in 16. Against seven measured activation energies of eliminations from silanes, halodisilanes and germanes in the gas, r²SCAN+rVV10 with zero-point terms was off by 0.18 eV on average (8%), and missed our mark on the changes between like reactions (0.28 eV off, or about 100% of their mean size). On those molecules ωB97M-V (7%) and CCSD(T) (5%) met our marks. The highest step of one atom's removal didn't predict the measured activation energies of eight whole etches of Si and SiO₂, and missed our mark. Three of those, all by halogens or their atoms, had a stage for which no path to a stable product was found, and the other five were off by 0.8 eV on average (about 80%). RPBE has no dispersion term, so can put a state that dispersion binds, as it does a large adsorbed molecule, far too high. The methods' agreement is therefore also counted without it."}, {"for": ["1, (*Ge)₂GeF₂, bond to *Ge (a back bond)", "2, (*Ge)GeF₃, bond to *Ge (a back bond)"], "about": "Plane-wave PAW DFT on slabs in the DFT code, with no zero-point terms. A learned potential proposed the structures, r²SCAN+rVV10 converged them, and any other method is a single point on those. Where 17 saddles from the same search were set against experiments, mostly for small molecules on silicon and metals, r²SCAN+rVV10's energy from the gas was off by 0.38 eV on average (70% of their mean size), and too low in 16. Against seven measured activation energies of eliminations from silanes, halodisilanes and germanes in the gas, r²SCAN+rVV10 with zero-point terms was off by 0.18 eV on average (8%), and missed our mark on the changes between like reactions (0.28 eV off, or about 100% of their mean size). On those molecules ωB97M-V (7%) and CCSD(T) (5%) met our marks. The highest step of one atom's removal didn't predict the measured activation energies of eight whole etches of Si and SiO₂, and missed our mark. Three of those, all by halogens or their atoms, had a stage for which no path to a stable product was found, and the other five were off by 0.8 eV on average (about 80%). RPBE has no dispersion term, so can put a state that dispersion binds, as it does a large adsorbed molecule, far too high. The methods' agreement is therefore also counted without it. A value “on a cluster” is a hybrid's on the slab, corrected to the named method on a cluster that is cut from it, and so isn't independent of that hybrid's."}], "members": [{"member": "0, (*Ge)₂(*SiH)GeF, bond to *Ge (a back bond)", "note": "Its own record lists a doubt.", "r²SCAN+rVV10": -0.55, "HSE06-D3(BJ)": -0.48, "rev-vdW-DF2": -0.5, "RPBE": -0.2, "ωB97M-V": -0.53}, {"member": "0, (*Ge)₂(*SiH)GeF, bond to *SiH (a dimer bond)", "note": "Its own record lists a doubt.", "r²SCAN+rVV10": -0.55, "HSE06-D3(BJ)": -0.48, "rev-vdW-DF2": -0.5, "RPBE": -0.2, "ωB97M-V": -0.53}, {"member": "1, (*Ge)₂GeF₂, bond to *Ge (a back bond)", "note": "Its own record lists a doubt.", "r²SCAN+rVV10": -0.47, "CCSD(T) on a cluster": -0.42, "HSE06-D3(BJ)": -0.4, "rev-vdW-DF2": -0.42, "RPBE": -0.14, "ωB97M-V": -0.44}, {"member": "2, (*Ge)GeF₃, bond to *Ge (a back bond)", "note": "Its own record lists a doubt. Earlier steps left its group in a pit, and the value includes the relief of any strain there.", "r²SCAN+rVV10": -0.44, "CCSD(T) on a cluster": -0.36, "HSE06-D3(BJ)": -0.36, "rev-vdW-DF2": -0.39, "RPBE": -0.13, "ωB97M-V": -0.4}], "agreement": {"margin": 0.03, "all methods but RPBE and CCSD(T) on a cluster": {"on_each_member's_sign": {"agree": 4, "disagree": 0}, "on_each_pair's_order": {"agree": 4, "disagree": 0, "too_close_to_tell": 2}}, "all methods": {"on_each_member's_sign": {"agree": 4, "disagree": 0}, "on_each_pair's_order": {"agree": 4, "disagree": 0, "too_close_to_tell": 2}}, "HSE06-D3(BJ) against r²SCAN+rVV10": {"on_each_member's_sign": {"agree": 4, "disagree": 0}, "on_each_pair's_order": {"agree": 4, "disagree": 0, "too_close_to_tell": 2}, "mean_difference": 0.0725, "mean_absolute_difference_as_percent_of_the_mean_size": 14.4, "mean_absolute_difference_in_changes_between_members_as_percent_of_their_mean_size": 7.3}, "rev-vdW-DF2 against r²SCAN+rVV10": {"on_each_member's_sign": {"agree": 4, "disagree": 0}, "on_each_pair's_order": {"agree": 4, "disagree": 0, "too_close_to_tell": 2}, "mean_difference": 0.05, "mean_absolute_difference_as_percent_of_the_mean_size": 10.0, "mean_absolute_difference_in_changes_between_members_as_percent_of_their_mean_size": 0.0}, "ωB97M-V against r²SCAN+rVV10": {"on_each_member's_sign": {"agree": 4, "disagree": 0}, "on_each_pair's_order": {"agree": 4, "disagree": 0, "too_close_to_tell": 2}, "mean_difference": 0.0275, "mean_absolute_difference_as_percent_of_the_mean_size": 5.5, "mean_absolute_difference_in_changes_between_members_as_percent_of_their_mean_size": 17.1}, "RPBE against r²SCAN+rVV10": {"on_each_member's_sign": {"agree": 4, "disagree": 0}, "on_each_pair's_order": {"agree": 4, "disagree": 0, "too_close_to_tell": 2}, "mean_difference": 0.335, "mean_absolute_difference_as_percent_of_the_mean_size": 66.7, "mean_absolute_difference_in_changes_between_members_as_percent_of_their_mean_size": 34.1}, "CCSD(T) on a cluster against r²SCAN+rVV10": {"on_each_member's_sign": {"agree": 2, "disagree": 0}, "on_each_pair's_order": {"agree": 0, "disagree": 0, "too_close_to_tell": 1}, "mean_difference": 0.065, "mean_absolute_difference_as_percent_of_the_mean_size": 14.3, "mean_absolute_difference_in_changes_between_members_as_percent_of_their_mean_size": null}}}, {"quantity": "the reaction energy, in eV", "methods_and_checks": [{"for": ["0, (*Ge)₂(*SiH)GeF, bond to *Ge (a back bond)", "0, (*Ge)₂(*SiH)GeF, bond to *SiH (a dimer bond)"], "about": "Plane-wave PAW DFT on slabs in the DFT code, with no zero-point terms. A learned potential proposed the structures, r²SCAN+rVV10 converged them, and any other method is a single point on those. Where 17 saddles from the same search were set against experiments, mostly for small molecules on silicon and metals, r²SCAN+rVV10's energy from the gas was off by 0.38 eV on average (70% of their mean size), and too low in 16. Against seven measured activation energies of eliminations from silanes, halodisilanes and germanes in the gas, r²SCAN+rVV10 with zero-point terms was off by 0.18 eV on average (8%), and missed our mark on the changes between like reactions (0.28 eV off, or about 100% of their mean size). On those molecules ωB97M-V (7%) and CCSD(T) (5%) met our marks. The highest step of one atom's removal didn't predict the measured activation energies of eight whole etches of Si and SiO₂, and missed our mark. Three of those, all by halogens or their atoms, had a stage for which no path to a stable product was found, and the other five were off by 0.8 eV on average (about 80%). RPBE has no dispersion term, so can put a state that dispersion binds, as it does a large adsorbed molecule, far too high. The methods' agreement is therefore also counted without it."}, {"for": ["1, (*Ge)₂GeF₂, bond to *Ge (a back bond)", "2, (*Ge)GeF₃, bond to *Ge (a back bond)"], "about": "Plane-wave PAW DFT on slabs in the DFT code, with no zero-point terms. A learned potential proposed the structures, r²SCAN+rVV10 converged them, and any other method is a single point on those. Where 17 saddles from the same search were set against experiments, mostly for small molecules on silicon and metals, r²SCAN+rVV10's energy from the gas was off by 0.38 eV on average (70% of their mean size), and too low in 16. Against seven measured activation energies of eliminations from silanes, halodisilanes and germanes in the gas, r²SCAN+rVV10 with zero-point terms was off by 0.18 eV on average (8%), and missed our mark on the changes between like reactions (0.28 eV off, or about 100% of their mean size). On those molecules ωB97M-V (7%) and CCSD(T) (5%) met our marks. The highest step of one atom's removal didn't predict the measured activation energies of eight whole etches of Si and SiO₂, and missed our mark. Three of those, all by halogens or their atoms, had a stage for which no path to a stable product was found, and the other five were off by 0.8 eV on average (about 80%). RPBE has no dispersion term, so can put a state that dispersion binds, as it does a large adsorbed molecule, far too high. The methods' agreement is therefore also counted without it. A value “on a cluster” is a hybrid's on the slab, corrected to the named method on a cluster that is cut from it, and so isn't independent of that hybrid's."}], "members": [{"member": "0, (*Ge)₂(*SiH)GeF, bond to *Ge (a back bond)", "note": "Its own record lists a doubt.", "r²SCAN+rVV10": -0.07, "HSE06-D3(BJ)": 0.16, "rev-vdW-DF2": 0.02, "RPBE": 0.35, "ωB97M-V": -0.02}, {"member": "0, (*Ge)₂(*SiH)GeF, bond to *SiH (a dimer bond)", "note": "Its own record lists a doubt.", "r²SCAN+rVV10": -0.82, "HSE06-D3(BJ)": -0.61, "rev-vdW-DF2": -0.69, "RPBE": -0.28, "ωB97M-V": -0.85}, {"member": "1, (*Ge)₂GeF₂, bond to *Ge (a back bond)", "note": "Its own record lists a doubt.", "r²SCAN+rVV10": -0.16, "CCSD(T) on a cluster": -0.04, "HSE06-D3(BJ)": 0.05, "rev-vdW-DF2": -0.03, "RPBE": 0.24, "ωB97M-V": -0.13}, {"member": "2, (*Ge)GeF₃, bond to *Ge (a back bond)", "note": "Its own record lists a doubt. Earlier steps left its group in a pit, and the value includes the relief of any strain there.", "r²SCAN+rVV10": 0.39, "CCSD(T) on a cluster": 0.32, "HSE06-D3(BJ)": 0.52, "rev-vdW-DF2": 0.52, "RPBE": -0.06, "ωB97M-V": 0.42}], "agreement": {"margin": 0.03, "all methods but RPBE and CCSD(T) on a cluster": {"on_each_member's_sign": {"agree": 2, "disagree": 2}, "on_each_pair's_order": {"agree": 6, "disagree": 0}}, "all methods": {"on_each_member's_sign": {"agree": 1, "disagree": 3}, "on_each_pair's_order": {"agree": 4, "disagree": 2}}, "HSE06-D3(BJ) against r²SCAN+rVV10": {"on_each_member's_sign": {"agree": 2, "disagree": 2}, "on_each_pair's_order": {"agree": 6, "disagree": 0}, "mean_difference": 0.195, "mean_absolute_difference_as_percent_of_the_mean_size": 54.2, "mean_absolute_difference_in_changes_between_members_as_percent_of_their_mean_size": 8.1}, "rev-vdW-DF2 against r²SCAN+rVV10": {"on_each_member's_sign": {"agree": 2, "disagree": 0, "too_close_to_tell": 2}, "on_each_pair's_order": {"agree": 6, "disagree": 0}, "mean_difference": 0.12, "mean_absolute_difference_as_percent_of_the_mean_size": 33.3, "mean_absolute_difference_in_changes_between_members_as_percent_of_their_mean_size": 3.2}, "ωB97M-V against r²SCAN+rVV10": {"on_each_member's_sign": {"agree": 3, "disagree": 0, "too_close_to_tell": 1}, "on_each_pair's_order": {"agree": 6, "disagree": 0}, "mean_difference": 0.02, "mean_absolute_difference_as_percent_of_the_mean_size": 9.7, "mean_absolute_difference_in_changes_between_members_as_percent_of_their_mean_size": 6.5}, "RPBE against r²SCAN+rVV10": {"on_each_member's_sign": {"agree": 1, "disagree": 3}, "on_each_pair's_order": {"agree": 4, "disagree": 2}, "mean_difference": 0.227, "mean_absolute_difference_as_percent_of_the_mean_size": 125.7, "mean_absolute_difference_in_changes_between_members_as_percent_of_their_mean_size": 80.4}, "CCSD(T) on a cluster against r²SCAN+rVV10": {"on_each_member's_sign": {"agree": 2, "disagree": 0}, "on_each_pair's_order": {"agree": 1, "disagree": 0}, "mean_difference": 0.025, "mean_absolute_difference_as_percent_of_the_mean_size": 34.5, "mean_absolute_difference_in_changes_between_members_as_percent_of_their_mean_size": 34.5}}}]}